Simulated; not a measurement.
{"formula": "KBS2", "space_group": "R-3c", "property": "infrared spectrum", "method": {"name": "r²SCAN, from the harmonic vibrations at Γ and the Born charges", "program": "dft", "known_error": "In our tests of r²SCAN on 200 measured infrared and Raman lines of 41 crystals, half of the frequencies were within 1.6% and nine in ten within 7%, soft ones worst, but no intensity was compared with a measurement."}, "notes": ["By symmetry, the optical modes are 4A1g + 12Eg, seen in Raman spectra alone; 7A2u + 11Eu, seen in infrared spectra alone; and 4A1u + 8A2g, seen in neither.", "Only a few kinds of bond are examined in naming a mode's motion, so it may also stretch others.", "The lines are at their harmonic, transverse frequencies. Stability away from Γ wasn't calculated. Intensities are areas, averaged over directions and for a mole of the formula as it's written. A relative one has the largest as 100, and is null where symmetry forbids the line. Brackets give the direction of the field that is absorbed. Only the main shares of the kinetic energy are given.", "The remaining notes are on the crystal's structure and ground state.", "The gap in r²SCAN is typically 20 to 30% too narrow, by our tests."], "values": {"infrared_active_lines": 18, "strongest_line_cm-1": 881, "its_intensity_km_per_mol": 1079, "total_intensity_km_per_mol": 1417, "highest_polar_longitudinal_frequency_cm-1": 930, "lines": [{"frequency_cm-1": 38, "symmetry": "A2g", "relative_intensity": null, "raman_active": false, "kinetic_energy": "S 68%, K 19%", "motion": "shifts B₃S₆ groups"}, {"frequency_cm-1": 45, "symmetry": "A2u (∥ c)", "relative_intensity": 0, "raman_active": false, "kinetic_energy": "K 50%, S 46%"}, {"frequency_cm-1": 51, "symmetry": "Eg", "relative_intensity": null, "raman_active": true, "kinetic_energy": "S 68%, K 23%"}, {"frequency_cm-1": 63, "symmetry": "Eu (⊥ c)", "relative_intensity": 0, "raman_active": false, "kinetic_energy": "S 95%", "motion": "bends B₃S₆ groups"}, {"frequency_cm-1": 64, "symmetry": "Eg", "relative_intensity": null, "raman_active": true, "kinetic_energy": "S 83%", "motion": "bends B₃S₆ groups"}, {"frequency_cm-1": 72, "symmetry": "A2g", "relative_intensity": null, "raman_active": false, "kinetic_energy": "K 52%, S 45%"}, {"frequency_cm-1": 78, "symmetry": "Eu (⊥ c)", "relative_intensity": 0, "raman_active": false, "kinetic_energy": "K 84%, S 15%"}, {"frequency_cm-1": 83, "symmetry": "Eg", "relative_intensity": null, "raman_active": true, "kinetic_energy": "K 92%"}, {"frequency_cm-1": 90, "symmetry": "Eg", "relative_intensity": null, "raman_active": true, "kinetic_energy": "S 54%, K 40%"}, {"frequency_cm-1": 91, "symmetry": "Eu (⊥ c)", "relative_intensity": 3, "raman_active": false, "kinetic_energy": "K 78%, S 19%"}, {"frequency_cm-1": 96, "symmetry": "A1g", "relative_intensity": null, "raman_active": true, "kinetic_energy": "K 100%"}, {"frequency_cm-1": 100, "symmetry": "A2u (∥ c)", "relative_intensity": 0, "raman_active": false, "kinetic_energy": "S 85%", "motion": "turns B₃S₆ groups"}, {"frequency_cm-1": 111, "symmetry": "A2g", "relative_intensity": null, "raman_active": false, "kinetic_energy": "S 86%"}, {"frequency_cm-1": 119, "symmetry": "A1u", "relative_intensity": null, "raman_active": false, "kinetic_energy": "K 100%"}, {"frequency_cm-1": 119, "symmetry": "Eu (⊥ c)", "relative_intensity": 1, "raman_active": false, "kinetic_energy": "S 76%, K 20%", "motion": "turns B₃S₆ groups"}, {"frequency_cm-1": 122, "symmetry": "A2u (∥ c)", "relative_intensity": 0, "raman_active": false, "kinetic_energy": "K 55%, S 43%"}, {"frequency_cm-1": 124, "symmetry": "A2g", "relative_intensity": null, "raman_active": false, "kinetic_energy": "S 61%, K 36%"}, {"frequency_cm-1": 128, "symmetry": "Eg", "relative_intensity": null, "raman_active": true, "kinetic_energy": "S 55%, K 43%"}, {"frequency_cm-1": 131, "symmetry": "A2g", "relative_intensity": null, "raman_active": false, "kinetic_energy": "K 81%, S 16%"}, {"frequency_cm-1": 136, "symmetry": "A2u (∥ c)", "relative_intensity": 4, "raman_active": false, "kinetic_energy": "K 52%, S 46%"}, {"frequency_cm-1": 143, "symmetry": "Eu (⊥ c)", "relative_intensity": 8, "raman_active": false, "kinetic_energy": "K 72%, S 26%"}, {"frequency_cm-1": 144, "symmetry": "Eg", "relative_intensity": null, "raman_active": true, "kinetic_energy": "K 82%, S 16%"}, {"frequency_cm-1": 196, "symmetry": "Eu (⊥ c)", "relative_intensity": 1, "raman_active": false, "kinetic_energy": "S 91%", "motion": "bends B₃S₆ groups"}, {"frequency_cm-1": 199, "symmetry": "Eg", "relative_intensity": null, "raman_active": true, "kinetic_energy": "S 95%", "motion": "bends B₃S₆ groups"}, {"frequency_cm-1": 245, "symmetry": "Eg", "relative_intensity": null, "raman_active": true, "kinetic_energy": "S 84%", "motion": "bends B₃S₆ groups"}, {"frequency_cm-1": 246, "symmetry": "Eu (⊥ c)", "relative_intensity": 0, "raman_active": false, "kinetic_energy": "S 84%", "motion": "bends B₃S₆ groups"}, {"frequency_cm-1": 280, "symmetry": "A2g", "relative_intensity": null, "raman_active": false, "kinetic_energy": "S 83%, B 16%", "motion": "bends B₃S₆ groups"}, {"frequency_cm-1": 281, "symmetry": "A2u (∥ c)", "relative_intensity": 0, "raman_active": false, "kinetic_energy": "S 83%, B 16%", "motion": "bends B₃S₆ groups"}, {"frequency_cm-1": 314, "symmetry": "A1u", "relative_intensity": null, "raman_active": false, "kinetic_energy": "S 86%", "motion": "bends B₃S₆ groups"}, {"frequency_cm-1": 314, "symmetry": "A1g", "relative_intensity": null, "raman_active": true, "kinetic_energy": "S 86%", "motion": "bends B₃S₆ groups"}, {"frequency_cm-1": 392, "symmetry": "A2u (∥ c)", "relative_intensity": 0, "raman_active": false, "kinetic_energy": "B 84%, S 16%", "motion": "bends B₃S₆ groups"}, {"frequency_cm-1": 398, "symmetry": "A2g", "relative_intensity": null, "raman_active": false, "kinetic_energy": "B 83%, S 17%", "motion": "bends B₃S₆ groups"}, {"frequency_cm-1": 430, "symmetry": "Eg", "relative_intensity": null, "raman_active": true, "kinetic_energy": "B 94%", "motion": "bends B₃S₆ groups"}, {"frequency_cm-1": 430, "symmetry": "A1u", "relative_intensity": null, "raman_active": false, "kinetic_energy": "S 100%", "motion": "stretches B–S symmetrically"}, {"frequency_cm-1": 430, "symmetry": "A1g", "relative_intensity": null, "raman_active": true, "kinetic_energy": "S 100%", "motion": "stretches B–S symmetrically"}, {"frequency_cm-1": 432, "symmetry": "Eu (⊥ c)", "relative_intensity": 0, "raman_active": false, "kinetic_energy": "B 93%", "motion": "bends B₃S₆ groups"}, {"frequency_cm-1": 478, "symmetry": "Eg", "relative_intensity": null, "raman_active": true, "kinetic_energy": "S 99%", "motion": "stretches B–S"}, {"frequency_cm-1": 479, "symmetry": "Eu (⊥ c)", "relative_intensity": 0, "raman_active": false, "kinetic_energy": "S 99%", "motion": "stretches B–S"}, {"frequency_cm-1": 784, "symmetry": "A2u (∥ c)", "relative_intensity": 0, "raman_active": false, "kinetic_energy": "B 76%, S 24%", "motion": "stretches B–S antisymmetrically"}, {"frequency_cm-1": 784, "symmetry": "A2g", "relative_intensity": null, "raman_active": false, "kinetic_energy": "B 76%, S 24%", "motion": "stretches B–S antisymmetrically"}, {"frequency_cm-1": 881, "symmetry": "Eu (⊥ c)", "relative_intensity": 100, "raman_active": false, "kinetic_energy": "B 82%, S 18%", "motion": "stretches B–S"}, {"frequency_cm-1": 886, "symmetry": "Eg", "relative_intensity": null, "raman_active": true, "kinetic_energy": "B 83%, S 17%", "motion": "stretches B–S"}, {"frequency_cm-1": 896, "symmetry": "Eg", "relative_intensity": null, "raman_active": true, "kinetic_energy": "B 85%", "motion": "stretches B–S"}, {"frequency_cm-1": 903, "symmetry": "Eu (⊥ c)", "relative_intensity": 12, "raman_active": false, "kinetic_energy": "B 86%", "motion": "stretches B–S"}, {"frequency_cm-1": 943, "symmetry": "A1g", "relative_intensity": null, "raman_active": true, "kinetic_energy": "B 86%", "motion": "stretches B–S"}, {"frequency_cm-1": 952, "symmetry": "A1u", "relative_intensity": null, "raman_active": false, "kinetic_energy": "B 86%", "motion": "stretches B–S"}]}, "structure": {"cell": {"a": 15.622, "c": 8.484}, "sites": [["K", "18e", 0.4509, 0, 0.25], ["B", "18e", 0.1152, 0, 0.25], ["S", "18e", 0.2285, 0, 0.25], ["S", "18e", 0.8806, 0, 0.25]], "relaxed_in": "r²SCAN", "starting_structure": "a measured one from the Crystallography Open Database"}, "ground_state": {"method": "r²SCAN", "program": "dft", "energy_above_hull_meV_per_atom": 0, "magnetic_order": "none"}, "notes_on_the_results": {"notes": ["The Born charges, as means over directions and each element's atoms, are 1.23 for K, 1.43 for B and −1.33 for S. A line's dipole needn't follow from the mean Born charges, since their principal values run from 0.04 to 2.61 for B and from −2.81 to −0.28 for S."]}, "run_times": {"this_property": ["r²SCAN DFPT Γ-point phonons, permittivity and Born charges with their ground state (24 atoms, 3×3×3 k-mesh, further k-points of its own for the field's response): 48 s on 16 vCPUs (AMD EPYC)."]}}